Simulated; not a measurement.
{"formula": "CeNCl", "space_group": "P4/nmm", "property": "refractive index and optical absorption", "method": {"name": "r²SCAN by independent particles, moved to HSE06's gap, without excitons, local fields, phonons or spin–orbit coupling", "program": "dft", "known_error": "In our tests on 54 crystals with direct gaps over 1.2 eV, it missed the refractive index measured below the gap by 3% on average, while Abbe numbers were about a quarter too high, and absorption near the edge was often only half the measured."}, "notes": ["r²SCAN misplaces the f levels of Ce, so the transitions from or to them are unreliable.", "The onsets share the error of HSE06's gap. In our three tests on gaps that end in an empty f level, HSE06 without spin–orbit coupling lay 0 to 1.1 eV above the measured optical gap.", "Coordinates of k are in the reciprocal axes of the conventional cell.", "The remaining notes are on the crystal's structure and ground state.", "The gap in r²SCAN is typically 20 to 30% too narrow, by our tests."], "caution": "Some of these results are doubtful; see the notes after them.", "structure": {"origin_choice": 2, "cell": {"a": 3.947, "c": 6.995}, "sites": [["Ce", "2c", 0.25, 0.25, 0.1642], ["N", "2a", 0.75, 0.25, 0], ["Cl", "2c", 0.25, 0.25, 0.6298]], "relaxed_in": "r²SCAN", "starting_structure": "a calculated one, made by putting other elements into a structure from the Materials Project or the Crystallography Open Database and relaxing it with the learned potential PET-OMat"}, "values": {"refractive_index_at_long_wavelengths": 2.67, "electronic_permittivity": 7.15, "refractive_index_at_589_nm": 3.11, "refractive_index_at_589_nm_by_polarisation": {"across c": 3.21, "along c": 2.9}, "birefringence_at_long_wavelengths": 0.207, "birefringence_at_589_nm": 0.315, "abbe_number": null, "onset_of_direct_absorption_at_1_per_μm_eV": 2.59, "onset_above_band_gap_eV": 0.12, "onset_of_direct_absorption_at_10_per_μm_eV": 2.63, "direct_absorption_at_589_nm_per_μm": 0, "efficiency_of_an_ideal_solar_cell_0.5_μm_thick_by_direct_absorption_percent": 10.2}, "ground_state": {"method": "r²SCAN", "program": "dft", "energy_above_hull_meV_per_atom": 0, "magnetic_order": "none"}, "notes_on_the_results": {"notes": ["Every transition is moved up by 1.02 eV, which makes the least direct gap 2.59 eV, as in HSE06. The band gap in HSE06 is 2.47 eV, and without phonons nothing is absorbed between the two.", "The transition across r²SCAN's least direct gap, at a point near k = (0.3, 0.3, 0.44), is weak: its Kane energy 2|p|²/m is 0.14 eV, as a mean over polarisations (0.20 across c and 0.00 along c). No transition at that point up to 3.0 eV higher has a mean Kane energy of 1 eV. But absorption is strong just above that gap, so the transition across the least direct gap doesn't describe the edge.", "The polarisations' onsets lie close together: their spread, from where one reaches 1 per μm to where all do, is 0.03 eV.", "Up to 10 eV, the mean ε₂, smoothed by 0.1 eV, has peaks of 14 at 2.8 eV, 3.0 at 5.5 eV and 7.5 at 9.3 eV.", "The mean index rises by 1.0073 from 656 to 486 nm, for an Abbe number of 2.1, which doesn't count, since the crystal absorbs at or near those wavelengths.", "Sunlight (AM1.5G) offers 6.6 mA/cm² above the band gap of 2.47 eV, of which a film 500 nm thick on a mirror, with no reflection at its front, absorbs 5.1 by direct transitions. With only the radiative loss of a perfect absorber with that gap, a film's efficiency would be 10.2%.", "Spin–orbit coupling, which is left out, narrows the least direct gap by 0.06 eV, and may move the onsets by as much."]}, "run_times": {"this_property": ["HSE06 single point with band energies (6 atoms, 108 k-points, bands at 9 k-points): 71 s on 16 vCPUs (AMD EPYC).", "r²SCAN single point with independent-particle optics (6 atoms, 150 k-points, 75-point k-mesh for the optics, 71 bands, k·p interpolation between the k-points): 23 s on 4 vCPUs (Intel Xeon).", "r²SCAN single point with independent-particle optics (6 atoms, 150 k-points, 1 k-point for the optics, 35 empty bands): 10 s on 4 vCPUs (Intel Xeon).", "Together these used 21 vCPU-minutes."]}}